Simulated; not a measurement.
{"formula": "Ca3InP3", "space_group": "Pnma", "property": "point defect", "of": {"defect": "interstitial H"}, "method": {"name": "r²SCAN supercell at one k-point, searched from several starting structures in PBEsol, corrected for its size, and set against HSE06's band edges", "program": "VASP 6.6.1, with our DFT code for the band edges and the permittivity, and pydefect 0.10.1 for the correction", "known_error": "Hydrogen's levels were 0.07 eV from measured ones on average in eight semiconductors; formation energies were 0.5 eV off for Schottky and Frenkel pairs, nearly all in halides, and a like calculation of neutral oxygen vacancies was 0.8 eV off."}, "notes": ["Charges from +1 to −1 were calculated, in a supercell of 84 atoms whose images lie 12.1 Å apart. There, at one mean-value k-point, away from Γ, VASP relaxed twelve defect structures with PBEsol, and then, with r²SCAN, the best at each charge that the defect held. A relaxation stops, often at its first step in the second functional, once it is predicted to gain under 4 meV more in the first or 8 meV in the second, and that gain is counted. One that runs out of steps may have up to 50 meV left. The size correction (after Kumagai and Oba) uses a static permittivity of 16 to 22 by axis.", "H₂ is taken as no richer than at 1000 K and 1 bar, and all else is at 0 K.", "Only its likeliest places were calculated, so a lower one may have been missed. Only the nearest neighbours are listed, so longer bonds may be left out.", "The remaining notes are on the crystal's structure and ground state.", "The gap in r²SCAN is typically 20 to 30% too narrow, by our tests."], "structure": {"cell": {"a": 12.064, "b": 4.145, "c": 13.512}, "sites": [["Ca", "4c", 0.0665, 0.25, 0.1016], ["Ca", "4c", 0.2698, 0.25, 0.2896], ["Ca", "4c", 0.3471, 0.25, 0.0053], ["In", "4c", 0.0508, 0.25, 0.7], ["P", "4c", 0.0511, 0.25, 0.367], ["P", "4c", 0.1028, 0.25, 0.8865], ["P", "4c", 0.2526, 0.25, 0.6287]], "relaxed_in": "r²SCAN", "starting_structure": "a calculated one from the Materials Project"}, "values": {"host_band_gap_eV": 1.68, "stable_charges": [1, -1], "transition_levels": [{"charges": "+1/-1", "above_valence_band_eV": 1.12, "below_conduction_band_eV": 0.56}], "formation_energy_with_fermi_level_at_valence_band_top_eV": {"+1": 0.22, "0": 1.86, "-1": 2.46}, "formation_energy_with_fermi_level_in_mid_gap_eV": 1.06, "growth_for_these_energies": {"favours_the_defect": "most", "chemical_potentials_from_elements_at_0_K_eV": {"H": -0.71}, "in_equilibrium_with": ["H₂ gas at 1000 K and 1 bar"]}}, "ground_state": {"method": "r²SCAN", "program": "our DFT code", "energy_above_hull_meV_per_atom": 0, "magnetic_order": "none"}, "notes_on_the_results": {"notes": ["Aligned by the mean electrostatic potential, HSE06's valence-band top lies 0.25 eV below r²SCAN's, and its conduction-band bottom 0.11 eV above r²SCAN's, whose gap is 1.31 eV with the supercell's settings. Unless it is said below, a deep level stays put while those edges move, so its depth changes by that edge's shift.", "The level (+1/−1) takes more than one electron at once (negative U), and there the charge 0 lies 0.52 eV higher.", "At a charge of +1, it has 1 P at 1.45 Å. At a charge of −1, it has 3 Ca at 2.14 to 2.17 Å."]}, "run_times": {"this_property": ["Our DFT code, r²SCAN single point (28 atoms, 20 k-points): 23 s on 4 vCPUs (Intel Xeon 6975P-C).", "Our DFT code, HSE06 single point with band energies (28 atoms, 12 k-points, bands at 1 k-point): 2.0 min on 32 vCPUs (Intel Xeon).", "Our DFT code, r²SCAN single point with band energies (28 atoms, 32 k-points, bands at 4 k-points): 13 s on 16 vCPUs (Intel Xeon).", "Our DFT code, r²SCAN DFPT Γ-point phonons, permittivity and Born charges with their ground state (28 atoms, 40 k-points, 176-point k-mesh for the density and further k-points of its own for the field's response): 7.5 min on 16 vCPUs (AMD EPYC).", "pydefect, finite-size charge corrections, 18 runs: 2 to 5 s each on 4 vCPUs (AMD EPYC), summing to 48 s.", "Its runs, timed or not, include those on the perfect crystal, and any on an element, but not those behind its hull of competing phases."]}}